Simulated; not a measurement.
{"material": "Ir(111) on Li₂SiO₃(100) (lithium metasilicate structure)", "family": "metal films on oxides and halides", "design": {"metal": "Ir(111)", "substrate": "Li2SiO3(100)"}, "interface": "Ir(111) on Li₂SiO₃(100) (lithium metasilicate structure)", "metal_structure": "fcc", "model": "A clean film on a clean face, at 0 K. It is strained to a common cell with at least six of its atoms to a layer, and never to a smaller one or a multiple of that, even where the two lattices match, so it usually meets the face at many different sites. The work of adhesion is the work to part them, or twice the metal's surface energy if that is less. The contact angle follows from it by the Young–Dupré equation.", "method": "r²SCAN+rVV10 with PAW at 450 eV, in the DFT code. The learned potential PET-MAD searched for the face's reconstruction and the film's placing, and DFT relaxed the lowest that it found, with the ceramic's lower half held and the film's outer layers rigid. There is no dipole correction. Each material's crystal and surface energy, and an insulator's band edges, were calculated once beforehand, and aren't among this design's timed runs.", "check_against_measurements": {"summary": "The work of adhesion was compared with published wetting, mostly read at second hand (Harding 1970, Ogino 1973, Li 1992, Gladkikh 2015, and others). Nearly all is of liquid drops, whose works were divided by 0.78, the median ratio of the liquids' measured tensions to the calculated surface energies. On 46 pairs, changes were 0.73 J/m² off, against 0.84 for predicting none, but changes of substrate alone were no better than predicting none, and Fe, Co and Ni on silica came out about 1 J/m² too low. So the least change is supported only for a change of metal. A single contact angle, fitted to all pairs, does better, at 0.60. Pairs that reacted in the laboratory were left out, though some are allowed here, such as Ti on MgO. The angle was not scored, and the height and the barrier are unchecked. Three pairs that were found later, on Y₂O₃ and BaTiO₃, were missed by 0.4 to 0.6 J/m², and leave those figures nearly as they are. Only 16 of the listed crystals were compared, so the rest are unchecked, as are films of Sb, Bi and compounds.", "properties": {"work of adhesion": {"bar": "missed, with an error in a change of 0.73 J/m² where at most 0.45 was allowed, and 73% of signs right where 80% were needed", "least_change_taken_as_resolved": "0.8 J/m²"}}, "failed": {"a work of adhesion's change between two substrates": "an error in a change of 0.68 J/m², against a bar of 0.45 and 0.60 for predicting no change"}}, "work_of_adhesion_J_per_m2": 0.57, "work_to_part_J_per_m2": 0.57, "work_to_part_before_sides_relax_J_per_m2": 0.62, "work_to_part_by_PET_MAD_J_per_m2": 0.33, "given_back_as_sides_relax_J_per_m2": {"film": 0.03, "ceramic": 0.02}, "contact_angle_degrees": 144, "metal_surface_energy_J_per_m2": 2.91, "ceramic_surface_energy_mean_of_both_faces_J_per_m2": 0.81, "first_layer_above_highest_ceramic_atom_angstrom": 2.59, "first_layer_to_nearest_ceramic_atom": {"Ir–Li": {"least_angstrom": 2.73, "mean_angstrom": 3.02, "film_atoms": 15, "film_atoms_near_the_least": 8, "near_means_within_angstrom": 0.35}, "Ir–O": {"least_angstrom": 2.65, "mean_angstrom": 3.16, "film_atoms": 15, "film_atoms_near_the_least": 3, "near_means_within_angstrom": 0.35}, "Ir–Si": {"least_angstrom": 4.07, "mean_angstrom": 4.4, "film_atoms": 15, "film_atoms_near_the_least": 9, "near_means_within_angstrom": 0.35}}, "in_the_top_angstrom_of_a_cell_of_the_bare_face": "2 Li and 2 O", "area_angstrom2": 99.3, "film_principal_strains": [0.0605, -0.0193], "angle_as_laid_between_film_shortest_in_plane_bond_and_face_shortest_repeat_degrees": 7.3, "k_mesh": [4, 2, 1], "electron_barrier_with_HSE06_edges_eV": 4.38, "ceramic_HSE06_gap_on_its_mesh_eV": 7.23, "barrier_range_over_the_middle_atoms_eV": 0.26, "barrier_definition": "The bulk's HSE06 conduction edge, lined up on the electrostatic potential at the slab's middle atoms, less the slab's r²SCAN+rVV10 Fermi level. The range is the span of those atoms' line-ups. That span is between single sites of a thin, relaxed slab, and isn't the mean's error. In 173 test designs the innermost atoms alone moved the mean by at most about 0.25 eV.", "bulk_HSE06_and_r2SCAN_edges_seconds_on_16_CPUs": 12, "crystals": ["Li₂SiO₃ is indexed in Cmc21, with a = 9.319 Å, b = 5.339 Å, c = 4.650 Å, as DFT relaxed it. It started from the Crystallography Open Database's entry 1572506, which PET-MAD relaxed first."], "structure_relaxed_by_PET_MAD": {"cell_angstrom": [[-5.339, 4.65, 0.0], [-10.679, -9.301, 0.0], [0.0, 0.0, 27.933]], "elements": ["Li", "Li", "Li", "Li", "Li", "Li", "Li", "Li", "O", "O", "O", "O", "O", "O", "O", "O", "Si", "Si", "Si", "Si", "Si", "Si", "Si", "Si", "O", "O", "O", "O", "O", "O", "O", "O", "O", "O", "O", "O", "O", "O", "O", "O", "Li", "Li", "Li", "Li", "Li", "Li", "Li", "Li", "Li", "Li", "Li", "Li", "Li", "Li", "Li", "Li", "O", "O", "O", "O", "O", "O", "O", "O", "Si", "Si", "Si", "Si", "Si", "Si", "Si", "Si", "O", "O", "O", "O", "O", "O", "O", "O", "O", "O", "O", "O", "O", "O", "O", "O", "Li", "Li", "Li", "Li", "Li", "Li", "Li", "Li", "Ir", "Ir", "Ir", "Ir", "Ir", "Ir", "Ir", "Ir", "Ir", "Ir", "Ir", "Ir", "Ir", "Ir", "Ir", "Ir", "Ir", "Ir", "Ir", "Ir", "Ir", "Ir", "Ir", "Ir", "Ir", "Ir", "Ir", "Ir", "Ir", "Ir", "Ir", "Ir", "Ir", "Ir", "Ir", "Ir", "Ir", "Ir", "Ir", "Ir", "Ir", "Ir", "Ir", "Ir", "Ir", "Ir", "Ir", "Ir", "Ir", "Ir", "Ir", "Ir", "Ir", "Ir", "Ir", "Ir", "Ir", "Ir", "Ir", "Ir"], "positions_angstrom": [[-9.878, -2.345, 5.5], [-9.878, -6.996, 5.5], [-4.538, 2.305, 5.5], [-4.538, -2.345, 5.5], [-6.14, -4.67, 5.5], [-11.48, -4.67, 5.5], [-0.801, -0.02, 5.5], [-6.14, -0.02, 5.5], [-9.691, -4.212, 5.651], [-15.03, -4.212, 5.651], [-4.352, 0.438, 5.651], [-9.691, 0.438, 5.651], [-6.327, -1.887, 5.651], [-11.666, -1.887, 5.651], [-11.666, -6.538, 5.651], [-6.327, 2.763, 5.651], [-7.082, -2.292, 6.988], [-12.422, -2.292, 6.988], [-12.422, -6.943, 6.988], [-7.082, 2.358, 6.988], [-8.936, -4.618, 6.988], [-14.276, -4.618, 6.988], [-3.597, 0.033, 6.988], [-8.936, 0.033, 6.988], [-7.385, -3.95, 6.983], [-12.724, -3.95, 6.983], [-2.046, 0.701, 6.983], [-7.385, 0.701, 6.983], [-8.633, -1.624, 6.983], [-8.633, -6.275, 6.983], [-13.973, -6.275, 6.983], [-3.294, -1.624, 6.983], [-6.351, -1.914, 8.359], [-11.69, -1.914, 8.359], [-11.69, -6.565, 8.359], [-6.351, 2.736, 8.359], [-9.667, -4.24, 8.359], [-15.007, -4.24, 8.359], [-4.328, 0.411, 8.359], [-9.667, 0.411, 8.359], [-6.178, -4.645, 8.622], [-11.517, -4.645, 8.622], [-0.838, 0.006, 8.622], [-6.178, 0.006, 8.622], [-9.841, -2.32, 8.622], [-9.841, -6.97, 8.622], [-4.501, 2.331, 8.622], [-4.501, -2.32, 8.622], [-7.173, -2.301, 10.049], [-12.513, -2.32, 10.044], [-12.515, -6.97, 10.042], [-7.185, 2.331, 10.048], [-8.843, -4.636, 10.054], [-14.179, -4.644, 10.036], [-3.507, -0.002, 10.047], [-8.849, 0.017, 10.043], [-6.984, -4.23, 10.357], [-12.317, -4.246, 10.29], [-1.642, 0.405, 10.315], [-6.994, 0.401, 10.301], [-9.044, -1.914, 10.301], [-9.025, -6.559, 10.352], [-3.697, 2.733, 10.295], [-3.718, -1.931, 10.315], [-9.755, -2.299, 11.676], [-9.764, -6.943, 11.714], [-4.414, 2.344, 11.665], [-4.429, -2.278, 11.702], [-6.258, -4.629, 11.723], [-11.603, -4.617, 11.668], [-0.912, 0.03, 11.685], [-6.279, 0.04, 11.682], [-10.052, -3.953, 11.694], [-10.042, -8.6, 11.703], [-4.726, 0.696, 11.679], [-4.724, -3.936, 11.758], [-5.986, -1.619, 11.718], [-11.3, -1.629, 11.707], [-11.31, -6.272, 11.704], [-5.954, 3.028, 11.7], [-8.975, -1.891, 13.0], [-9.03, -6.531, 13.074], [-3.622, 2.727, 12.99], [-3.656, -1.821, 13.011], [-7.034, -4.267, 13.075], [-12.386, -4.186, 12.98], [-1.66, 0.449, 13.023], [-7.054, 0.484, 12.997], [-8.857, -4.65, 13.286], [-14.158, -4.698, 13.206], [-3.484, 0.063, 13.272], [-8.819, -0.023, 13.274], [-7.196, -2.37, 13.231], [-12.559, -2.32, 13.248], [-12.502, -6.983, 13.281], [-7.209, 2.362, 13.286], [-14.083, -4.658, 15.954], [-16.941, -0.897, 15.91], [-14.434, -1.836, 15.838], [-16.213, -6.49, 15.92], [-19.079, -2.762, 15.922], [-16.56, -3.694, 15.892], [-18.337, -8.351, 15.917], [-21.191, -4.625, 15.921], [-18.694, -5.566, 15.928], [-20.481, -10.222, 15.917], [-23.319, -6.467, 15.95], [-20.832, -7.408, 15.896], [-22.605, -12.091, 15.933], [-25.49, -8.363, 15.931], [-22.957, -9.22, 15.832], [-15.029, -3.347, 18.052], [-12.53, -4.282, 18.094], [-15.373, -0.575, 18.058], [-17.155, -5.212, 18.069], [-14.669, -6.149, 18.096], [-17.512, -2.423, 18.06], [-19.288, -7.088, 18.062], [-16.795, -8.002, 18.084], [-19.652, -4.286, 18.075], [-21.43, -8.939, 18.035], [-18.942, -9.864, 18.09], [-21.78, -6.147, 18.083], [-23.565, -10.784, 18.027], [-21.077, -11.724, 18.096], [-23.919, -8.014, 18.067], [-15.963, -2.08, 20.22], [-13.471, -3.01, 20.22], [-10.979, -3.94, 20.22], [-18.099, -3.94, 20.22], [-15.607, -4.87, 20.22], [-13.115, -5.8, 20.22], [-20.234, -5.8, 20.22], [-17.743, -6.73, 20.22], [-15.251, -7.66, 20.22], [-22.37, -7.66, 20.22], [-19.878, -8.59, 20.22], [-17.387, -9.521, 20.22], [-24.506, -9.521, 20.22], [-22.014, -10.451, 20.22], [-19.522, -11.381, 20.22], [-14.064, -4.56, 22.433], [-16.912, -0.84, 22.433], [-14.42, -1.77, 22.433], [-16.2, -6.42, 22.433], [-19.048, -2.7, 22.433], [-16.556, -3.63, 22.433], [-18.336, -8.28, 22.433], [-21.184, -4.56, 22.433], [-18.692, -5.49, 22.433], [-20.472, -10.141, 22.433], [-23.319, -6.42, 22.433], [-20.828, -7.35, 22.433], [-22.607, -12.001, 22.433], [-25.455, -8.28, 22.433], [-22.963, -9.211, 22.433]]}, "structure_relaxed_by_DFT": {"cell_angstrom": [[-5.339, 4.65, 0.0], [-10.679, -9.301, 0.0], [0.0, 0.0, 27.933]], "elements": ["Li", "Li", "Li", "Li", "Li", "Li", "Li", "Li", "O", "O", "O", "O", "O", "O", "O", "O", "Si", "Si", "Si", "Si", "Si", "Si", "Si", "Si", "O", "O", "O", "O", "O", "O", "O", "O", "O", "O", "O", "O", "O", "O", "O", "O", "Li", "Li", "Li", "Li", "Li", "Li", "Li", "Li", "Li", "Li", "Li", "Li", "Li", "Li", "Li", "Li", "O", "O", "O", "O", "O", "O", "O", "O", "Si", "Si", "Si", "Si", "Si", "Si", "Si", "Si", "O", "O", "O", "O", "O", "O", "O", "O", "O", "O", "O", "O", "O", "O", "O", "O", "Li", "Li", "Li", "Li", "Li", "Li", "Li", "Li", "Ir", "Ir", "Ir", "Ir", "Ir", "Ir", "Ir", "Ir", "Ir", "Ir", "Ir", "Ir", "Ir", "Ir", "Ir", "Ir", "Ir", "Ir", "Ir", "Ir", "Ir", "Ir", "Ir", "Ir", "Ir", "Ir", "Ir", "Ir", "Ir", "Ir", "Ir", "Ir", "Ir", "Ir", "Ir", "Ir", "Ir", "Ir", "Ir", "Ir", "Ir", "Ir", "Ir", "Ir", "Ir", "Ir", "Ir", "Ir", "Ir", "Ir", "Ir", "Ir", "Ir", "Ir", "Ir", "Ir", "Ir", "Ir", "Ir", "Ir"], "positions_angstrom": [[-9.878, -2.345, 5.5], [-9.878, -6.996, 5.5], [-4.538, 2.305, 5.5], [-4.538, -2.345, 5.5], [-6.14, -4.67, 5.5], [-11.48, -4.67, 5.5], [-0.801, -0.02, 5.5], [-6.14, -0.02, 5.5], [-9.691, -4.212, 5.651], [-15.03, -4.212, 5.651], [-4.352, 0.438, 5.651], [-9.691, 0.438, 5.651], [-6.327, -1.887, 5.651], [-11.666, -1.887, 5.651], [-11.666, -6.538, 5.651], [-6.327, 2.763, 5.651], [-7.082, -2.292, 6.988], [-12.422, -2.292, 6.988], [-12.422, -6.943, 6.988], [-7.082, 2.358, 6.988], [-8.936, -4.618, 6.988], [-14.276, -4.618, 6.988], [-3.597, 0.033, 6.988], [-8.936, 0.033, 6.988], [-7.385, -3.95, 6.983], [-12.724, -3.95, 6.983], [-2.046, 0.701, 6.983], [-7.385, 0.701, 6.983], [-8.633, -1.624, 6.983], [-8.633, -6.275, 6.983], [-13.973, -6.275, 6.983], [-3.294, -1.624, 6.983], [-6.351, -1.914, 8.359], [-11.69, -1.914, 8.359], [-11.69, -6.565, 8.359], [-6.351, 2.736, 8.359], [-9.667, -4.24, 8.359], [-15.007, -4.24, 8.359], [-4.328, 0.411, 8.359], [-9.667, 0.411, 8.359], [-6.178, -4.645, 8.622], [-11.517, -4.645, 8.622], [-0.838, 0.006, 8.622], [-6.178, 0.006, 8.622], [-9.841, -2.32, 8.622], [-9.841, -6.97, 8.622], [-4.501, 2.331, 8.622], [-4.501, -2.32, 8.622], [-7.171, -2.297, 10.052], [-12.506, -2.322, 10.047], [-12.514, -6.97, 10.043], [-7.184, 2.33, 10.044], [-8.841, -4.633, 10.058], [-14.175, -4.645, 10.037], [-3.505, -0.002, 10.043], [-8.847, 0.019, 10.042], [-6.984, -4.222, 10.392], [-12.306, -4.25, 10.299], [-1.632, 0.404, 10.331], [-6.986, 0.398, 10.318], [-9.048, -1.913, 10.304], [-9.013, -6.554, 10.388], [-3.698, 2.732, 10.312], [-3.72, -1.934, 10.325], [-9.75, -2.296, 11.685], [-9.759, -6.94, 11.748], [-4.41, 2.342, 11.688], [-4.427, -2.277, 11.717], [-6.252, -4.632, 11.752], [-11.597, -4.613, 11.684], [-0.903, 0.032, 11.704], [-6.276, 0.041, 11.706], [-10.046, -3.952, 11.711], [-10.034, -8.596, 11.729], [-4.722, 0.694, 11.704], [-4.724, -3.936, 11.782], [-5.983, -1.618, 11.746], [-11.298, -1.63, 11.726], [-11.301, -6.27, 11.732], [-5.947, 3.03, 11.725], [-8.959, -1.88, 13.001], [-9.028, -6.52, 13.118], [-3.61, 2.727, 13.01], [-3.645, -1.82, 13.024], [-7.027, -4.28, 13.119], [-12.389, -4.176, 12.99], [-1.653, 0.46, 13.042], [-7.054, 0.502, 13.016], [-8.868, -4.629, 13.262], [-14.165, -4.688, 13.179], [-3.487, 0.072, 13.231], [-8.821, -0.006, 13.247], [-7.176, -2.369, 13.221], [-12.54, -2.296, 13.222], [-12.486, -6.963, 13.244], [-7.186, 2.374, 13.242], [-14.093, -4.663, 15.907], [-16.939, -0.881, 15.851], [-14.452, -1.865, 15.767], [-16.217, -6.494, 15.874], [-19.092, -2.774, 15.864], [-16.577, -3.706, 15.834], [-18.337, -8.371, 15.864], [-21.197, -4.638, 15.873], [-18.705, -5.566, 15.88], [-20.487, -10.254, 15.863], [-23.321, -6.465, 15.896], [-20.834, -7.406, 15.844], [-22.606, -12.101, 15.88], [-25.495, -8.365, 15.877], [-22.956, -9.224, 15.759], [-15.024, -3.33, 17.99], [-12.532, -4.282, 18.036], [-15.377, -0.579, 17.994], [-17.157, -5.208, 18.015], [-14.667, -6.143, 18.038], [-17.516, -2.42, 17.991], [-19.29, -7.084, 18.006], [-16.797, -7.994, 18.024], [-19.652, -4.282, 18.014], [-21.432, -8.932, 17.976], [-18.943, -9.854, 18.026], [-21.787, -6.154, 18.024], [-23.562, -10.772, 17.959], [-21.076, -11.718, 18.036], [-23.924, -8.022, 18.002], [-15.961, -2.079, 20.153], [-13.469, -3.009, 20.153], [-10.977, -3.939, 20.153], [-18.096, -3.939, 20.153], [-15.605, -4.869, 20.153], [-13.113, -5.799, 20.153], [-20.232, -5.799, 20.153], [-17.74, -6.729, 20.153], [-15.249, -7.659, 20.153], [-22.368, -7.659, 20.153], [-19.876, -8.589, 20.153], [-17.384, -9.519, 20.153], [-24.504, -9.519, 20.153], [-22.012, -10.449, 20.153], [-19.52, -11.38, 20.153], [-14.062, -4.559, 22.366], [-16.91, -0.838, 22.366], [-14.418, -1.769, 22.366], [-16.198, -6.419, 22.366], [-19.046, -2.699, 22.366], [-16.554, -3.629, 22.366], [-18.334, -8.279, 22.366], [-21.181, -4.559, 22.366], [-18.69, -5.489, 22.366], [-20.469, -10.139, 22.366], [-23.317, -6.419, 22.366], [-20.825, -7.349, 22.366], [-22.605, -12.0, 22.366], [-25.453, -8.279, 22.366], [-22.961, -9.209, 22.366]]}, "run_times": ["search of a film's placings with PET-MAD (156 atoms): 104 s on 16 vCPUs (AMD EPYC).", "r²SCAN+rVV10 relaxation of a slab, 5 runs (60 to 156 atoms): 39 to 373 s each on 16 vCPUs (AMD EPYC).", "r²SCAN+rVV10 levels of a slab (156 atoms): 174 s on 16 vCPUs (AMD EPYC)."]}